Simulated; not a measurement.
{"formula": "Cs2NaTaSe4", "space_group": "Fddd", "property": "relaxed structure and formation energy", "method": {"name": "r²SCAN+rVV10", "program": "dft"}, "notes": ["A learned potential took the relaxation's first steps, and DFT finished it. No distortion of lower symmetry was looked for, except any that an order of spins or orbitals brings, so the crystal may be unstable against one.", "The values with spin–orbit coupling rest on a further run, with no atom moved. All the others leave it out.", "The hull is built from a list of measured and predicted phases of these elements, in the same method. Most of those were relaxed by a learned potential and then loosely by DFT, which in a few left the potential's cell as it was.", "In our tests the cohesive energies of 22 transition metals missed by 0.4 eV per atom on average, and a compound carries its elements' errors in proportion.", "The formation energy is relative to bcc Cs, bcc Na, bcc Ta and trigonal Se.", "Our list of phases has no other structure of this formula, so none was compared.", "The gap in r²SCAN+rVV10 is typically 20 to 30% too narrow, by our tests."], "structure": {"origin_choice": 2, "cell": {"a": 6.784, "b": 14.208, "c": 24.819}, "sites": [["Cs", "16g", 0.125, 0.125, 0.4445], ["Na", "8a", 0.125, 0.125, 0.125], ["Ta", "8b", 0.125, 0.125, 0.625], ["Se", "32h", 0.0767, 0.2763, 0.9311]], "relaxed_in": "r²SCAN+rVV10", "before_relaxation": {"source": "a calculated one, made by putting other elements into a structure from the Materials Project or the Crystallography Open Database and relaxing it with the learned potential PET-OMat", "space_group": "Fddd", "origin_choice": 2, "cell": {"a": 6.919, "b": 14.904, "c": 25.34}, "sites": [["Cs", "16g", 0.125, 0.125, 0.445], ["Na", "8a", 0.125, 0.125, 0.125], ["Ta", "8b", 0.125, 0.125, 0.625], ["Se", "32h", 0.0735, 0.2793, 0.93]]}}, "values": {"formation_energy_eV_per_atom": -1.298, "energy_above_hull_meV_per_atom": 27, "cohesive_energy_eV_per_atom": 4.03, "band_gap_eV": 2.57, "gap_is_direct": true, "least_direct_gap_eV": 2.57, "density_g_per_cm3": 4.36, "volume_Å3_per_atom": 37.38, "magnetic_order": "none", "formation_energy_with_spin_orbit_eV_per_atom": -1.298, "band_gap_with_spin_orbit_eV": 2.56, "least_direct_gap_with_spin_orbit_eV": 2.56, "dimensions_of_bonding": 3, "is_polar": false, "nearest_neighbours_Å": {"Ta–Se": 2.4, "Na–Se": 2.83, "Cs–Se": 3.66}, "neighbours": {"Cs": "8 Se (6 at 3.66 to 3.80 and 2 at 4.31 Å), 2 Na at 4.30 Å and 2 Ta at 4.30 Å [2 more Se at 4.98 Å]", "Na": "4 Se at 2.83 Å [NaSe₄, with angles of 89 and 121°]", "Ta": "4 Se at 2.40 Å [TaSe₄ tetrahedron]", "Se": "1 Ta at 2.40 Å, 1 Na at 2.83 Å and 4 Cs (3 at 3.66 to 3.80 and 1 at 4.31 Å)"}, "shortest_distances_of_other_pairs_Å": {"Na–Ta": 3.39}, "lowest_mixture_of_other_formulas": [{"formula": "Cs3TaSe4", "space_group": "Pnma", "share_of_atoms": 0.667, "formation_energy_eV_per_atom": -1.406, "structure_is_from": "Alexandria"}, {"formula": "Na3TaSe4", "space_group": "Fdd2", "share_of_atoms": 0.333, "formation_energy_eV_per_atom": -1.162, "structure_is_by_analogy": true}], "energy_above_that_mixture_meV_per_atom": 27}, "notes_on_the_results": {"notes": ["Through its 4 Se, Na shares edges with 2 Ta. Through its 4 Se, Ta shares edges with 2 Na. That count leaves out Cs.", "No moments survive from a start with parallel spins.", "The band gap is direct, at Γ."], "on_the_method": {"known_error": "On compounds with a large volume per atom in our tests, it missed measured formation enthalpies by 0.06 eV per atom and volumes by 1.7% on average. Its competing phases and elements may have used any of our builds. Put on one zero, their energies agreed within 0.13 meV per atom in nine of ten, but about one magnetic run in fifty ended in another state."}}, "run_times": {"relaxation_and_ground_state": ["The learned potential PET-MAD, first guess at the structure, which DFT may not use (16 atoms): 14 s on 4 vCPUs (AMD EPYC).", "r²SCAN+rVV10 single point, 2 runs (16 atoms): 13 s (12 k-points) and 1.8 min (20 k-points, spin-polarised) on 4 vCPUs.", "r²SCAN+rVV10 relaxation, 2 runs (16 atoms): 35 s (81 k-points, 2 steps) and 37 s (20 k-points, 8 steps) on 4 vCPUs.", "r²SCAN+rVV10 single point with band energies, 2 runs (16 atoms, 20 k-points): 30 s (bands at 27 k-points) and 34 s (bands at 9 k-points) on 4 vCPUs (Intel Xeon 6975P-C).", "r²SCAN+rVV10+SOC single point with band energies (16 atoms, 12 k-points, bands at 8 k-points): 45 s on 4 vCPUs (Intel Xeon 6975P-C).", "Together these used 21 vCPU-minutes."]}}